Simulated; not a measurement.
{"formula": "Nb6Mo", "space_group": "C2/m", "property": "relaxed structure and formation energy", "method": {"name": "r²SCAN", "program": "dft", "known_error": "On alloys and other crystals with few anions or none in our tests, it missed measured formation enthalpies by 0.05 eV per atom and volumes by 1.5% on average. Its competing phases and elements may have used one too. Put on one zero, their energies agreed within 0.13 meV per atom in nine of ten, but about one magnetic run in fifty ended in another state."}, "notes": ["A learned potential took the relaxation's first steps, and DFT finished it. No distortion of lower symmetry was looked for, except any that an order of spins or orbitals brings, so the crystal may be unstable against one.", "The hull is built from a list of measured and predicted phases of these elements, in the same method. Most of those were relaxed by a learned potential and then loosely by DFT, which in a few left the potential's cell as it was.", "In our tests the cohesive energies of 22 transition metals missed by 0.4 eV per atom on average, and a compound carries its elements' errors in proportion.", "The states at the Fermi level are averaged over about 0.1 eV.", "A label such as Nb1 counts that element's sites, in the structure's order.", "The formation energy is relative to bcc Nb and bcc Mo.", "Our list of phases has no other structure of this formula, so none was compared."], "values": {"formation_energy_eV_per_atom": -0.038, "energy_above_hull_meV_per_atom": 5, "cohesive_energy_eV_per_atom": 6.36, "band_gap_eV": 0.0, "states_at_fermi_level_per_eV_per_atom": 1.18, "unenhanced_sommerfeld_coefficient_mJ_per_K2_per_mol_of_atoms": 2.79, "density_g_per_cm3": 8.79, "volume_Å3_per_atom": 17.63, "magnetic_order": "none", "dimensions_of_bonding": 3, "is_polar": false, "nearest_neighbours_Å": {"Nb–Mo": 2.78, "Nb–Nb": 2.81}, "neighbours": {"Nb1": "13 Nb (8 at 2.81 to 2.87 and 5 at 3.27 to 3.32 Å) and 1 Mo at 3.30 Å", "Nb2": "3 Mo (2 at 2.78 and 1 at 3.35 Å) and 11 Nb at 2.85 to 3.31 Å", "Nb3": "2 Mo at 2.80 Å and 12 Nb at 2.85 to 3.35 Å", "Mo": "12 Nb (8 at 2.78 to 2.80 and 4 at 3.30 to 3.35 Å) and 2 Mo at 3.27 Å"}, "lowest_mixture_of_other_formulas": [{"formula": "Nb", "share_of_atoms": 0.571}, {"formula": "Nb2Mo", "space_group": "I4/mmm", "share_of_atoms": 0.429, "formation_energy_eV_per_atom": -0.1, "structure_is_from": "Alexandria"}], "energy_above_that_mixture_meV_per_atom": 5}, "structure": {"cell": {"a": 10.388, "b": 3.268, "c": 7.349, "beta": 98.36}, "sites": [["Nb", "4i", 0.1441, 0, 0.4315], ["Nb", "4i", 0.2927, 0, 0.8609], ["Nb", "4i", 0.4302, 0, 0.2796], ["Mo", "2a", 0, 0, 0]], "relaxed_in": "r²SCAN", "before_relaxation": {"source": "a guess, made by putting other elements into another crystal's structure, and relaxing or resizing it with learned potentials", "space_group": "C2/m", "cell": {"a": 10.455, "b": 3.272, "c": 7.401, "beta": 98.18}, "sites": [["Nb", "4i", 0.1442, 0, 0.4294], ["Nb", "4i", 0.292, 0, 0.862], ["Nb", "4i", 0.4317, 0, 0.2777], ["Mo", "2a", 0, 0, 0]]}}, "notes_on_the_results": {"notes": ["The relaxed crystal is itself among the listed phases, one built by analogy with a form of Ta₆Mo.", "No lower state came from starting with parallel or opposed spins."]}, "run_times": {"relaxation_and_ground_state": ["The learned potential PET-MAD, first guess at the structure, which DFT may not use (7 atoms): 12 s on 4 vCPUs (AMD EPYC).", "r²SCAN single point, 19 runs (7 atoms): from 10 s (288 k-points, light settings) to 31 s (288 k-points, spin-polarised, light settings) on 4 vCPUs (AMD EPYC), summing to 6.2 min.", "r²SCAN single point (7 atoms, 750 k-points): 7 s on 16 vCPUs (Intel Xeon).", "r²SCAN relaxation, 2 runs (7 atoms): 10 s (400 k-points, 7 steps) and 11 s (750 k-points, 5 steps) on 16 vCPUs (AMD EPYC).", "r²SCAN single point with band energies (7 atoms, 384 k-points, bands at 482 k-points): 10 s on 16 vCPUs (Intel Xeon).", "Together these used 36 vCPU-minutes."]}}